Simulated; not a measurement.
{"title": "F• breaking the last Si–Si back bond of (*Si)SiF₃, on Si₀.₅Ge₀.₅(100)-(2×1), with one F on each dimer atom (after 2 F₂), at site 2", "sort": "a radical's attack on the last back bond", "process": "chemical etching, by neutral molecules or atoms in a vacuum, with no ions, light or solvent", "equation": "(*Si)SiF₃ + F(g) → *Si• + SiF₄(g)", "notation": "A star marks an atom that is bound to the rest of the solid, a dot a dangling bond, and (g) one molecule or atom in the gas.", "surface": "Si₀.₅Ge₀.₅(100)-(2×1), with one F on each dimer atom. It was made from the H-ended face, with F in place of each H. The surface had already been through (*Ge)(*GeF)(*Si)SiF + F₂(g) → (*Ge)(*Si)SiF₂ + *GeF₂. Then came (*Ge)(*Si)SiF₂ + F₂(g) → (*Si)SiF₃ + *GeF. Each earlier step gave the lowest such product that a search found, whatever its barrier.", "molecules": ["F, fluorine atom"], "series": [{"series": "A radical breaks one of a surface atom's bonds (the surface: Si₀.₅Ge₀.₅(100)-(2×1), with one F on each dimer atom; the site: 2; the bond: to *Si (a back bond); the atom's end groups: F₃; the atom's bonds to the solid: 1; the atom that the radical attacks: the reacting one; the earlier steps: 2 × F₂)", "what_changes": "the etchant", "here": "F"}, {"series": "A radical breaks one of a surface atom's bonds (the etchant: F; the atom's end groups: F₃; the atom's bonds to the solid: 1; the atom that the radical attacks: the reacting one; the earlier steps: 2 × F₂; the kind of bond: one to the solid)", "what_changes": "the surface and its site", "here": "Si₀.₅Ge₀.₅(100)-(2×1), with one F on each dimer atom; site 2; (*Si)SiF₃; bond to *Si (a back bond)"}, {"series": "A radical breaks one of a surface atom's bonds (the etchant: F; the surface: Si₀.₅Ge₀.₅(100)-(2×1), with one F on each dimer atom; the site: 2; the atom's end groups at first: F; the atom that the radical attacks: the reacting one; the kind of bond: one to the solid; the earlier steps' gas: F₂)", "what_changes": "the number of earlier steps on that atom, and where an atom has unlike bonds the one that breaks", "here": "2, (*Si)SiF₃, bond to *Si (a back bond)"}, {"series": "A radical breaks one of a surface atom's bonds (the etchant: X; the surface: Si₀.₅Ge₀.₅(100)-(2×1), with one X on each dimer atom; the site: atom 49, (*Si)SiX₃; the bond: to *Si (a back bond); the atom's end groups: X₃; the atom's bonds to the solid: 1; the atom that the radical attacks: the reacting one; the earlier steps: 2 × X₂)", "what_changes": "the halogen X", "here": "F"}], "method": {"slab": "The slab was cut from the bulk crystal, with 7 atomic layers and an H-capped back. The lowest 2 layers and their H are held. For this record DFT relaxed all but the 32 held atoms of the slab's 84 (Ge₂₈Si₂₈H₁₆F₁₂), in a periodic cell of 11.07 by 11.07 Å at 90° (1.22 nm²) that is 25 Å high.", "dft": "Plane-wave PAW DFT, with a cutoff of 570 eV (around which the plane waves fade out), a 2×2 mesh of k-points shifted from Γ by 0.5 and 0.5 of a step, Gaussian smearing of 0.01 eV and a dipole correction. Each gas is one molecule in a box, at the same cutoff. Structures were converged on r²SCAN+rVV10's own forces, to 0.03 eV/Å unless a doubt says otherwise, by our optimiser, in which a learned potential only chooses the next point. Each energy is then a single point with a search for lower electronic states, magnetic ones included. The values in HSE06-D3(BJ), rev-vdW-DF2 and RPBE are such single points on r²SCAN+rVV10's structures, and not those methods' own minima or saddles. RPBE has no dispersion term, so can put a state that dispersion binds, as it does a large adsorbed molecule, far too high.", "search": "Paths were searched with the potential PET-MAD (PET-MAD-S 1.6, learned from r²SCAN without spin), with D3(BJ) added. From 1 choice of reacting atoms it relaxed 80 poses with the bonds half made, tried to climb from 1 of them to saddles, and drove the bonds from 10 other starts, and found 10 paths, repeats included. One of the lowest paths was then tried in DFT. A lower path, or another reaction altogether, may exist. Any barrier between the gas and the path's start wasn't searched for in DFT. Beside those counts, a second search from 21 new starts, with another learned potential, offered DFT no further path. Paths that begin after some other reaction were refused. The lowest product was also sought by a second search, from new starts.", "zero_point_terms": "They are harmonic, from the vibrations of 9 atoms at and around the reacting bonds, with all the others held.", "warnings": "The optimiser's points go through the program's interface for dynamics, which can warn of a trajectory's energy whenever the search jumps to an unrelated structure. A real change of electronic state at a given structure shows against its single point, and is then listed as a doubt."}, "known_errors": ["For five abstractions of H from silanes and germane by H or Br atoms in the gas, whose measured activation energies are 0.03 to 0.22 eV, r²SCAN+rVV10 and HSE06-D3(BJ) gave no barrier, and CCSD(T) on r²SCAN+rVV10's paths was 67% too low, so all missed our mark. The highest step of one atom's removal didn't predict the measured activation energies of eight whole etches of Si and SiO₂, and missed our mark. Three of those, all by halogens or their atoms, had a stage for which no path to a stable product was found, and the other five were off by 0.8 eV on average (about 80%).", "In a random 44 steps with a whole barrier, a harder search from another seed moved that by a mean 0.04 eV (3%), and lowered no highest saddle by over 0.05 eV, but in two it found only a barrier 0.3 or 0.5 eV (5 or 48%) higher. Of eight with a partial or stray path, it lowered one by 1.05 eV (75% of those barriers' mean). Of 11 with no barrier, it gave a saddle in one. ", "Energies are electronic ones, extrapolated to no smearing, with no zero-point, thermal or entropy terms and no spin–orbit coupling. They hold for this slab and coverage, and the slab's size wasn't varied for this case.", "A surface that earlier steps prepared may not be in its lowest form. ", "The earlier steps leave the group in a pit, where its neighbours' new atoms can press on it, and its leaving relieves that strain. "], "doubts": ["Semilocal DFT spreads an unpaired electron too widely, which usually lowers a radical's barriers, and can remove them.", "The alloy is one random arrangement, with each layer half Ge and every dimer Si–Ge, whereas Ge gathers at a real face.", "Some of these results are doubtful; see the notes after them."], "reacting_bonds": {"mechanism_searched": "The radical binds to the reacting Si atom, and the bond parts. An attack on the bond's other atom is another step.", "site_and_mechanism": "directly", "bonds_to_form": ["Si49–F85"], "bonds_to_break": ["Si49–Si42"]}, "outcome": "No barrier was found along this path. DFT followed it downhill to the reacted state. It starts 0.15 eV below the reactants apart, with the gas's nearest atom 3.1 Å from one of the surface's. The step's largest rise is from the path's end to the products apart.", "values": [{"quantity": "barrier from the path's start to its end", "definition": "No saddle was found, in r²SCAN+rVV10. The other methods didn't test that.", "eV": {"r²SCAN+rVV10": 0.0}}, {"quantity": "largest rise", "definition": "Each method's own largest rise from one state to a later one, between the reactants and the products, among the states that it calculated. In r²SCAN+rVV10 it's from the path's end to the products apart.", "eV": {"r²SCAN+rVV10": 0.58, "HSE06-D3(BJ)": 0.49, "rev-vdW-DF2": 0.42, "RPBE": 0.0}, "agreement": "The slab's 3 methods with dispersion span 0.16 eV, or 28% of r²SCAN+rVV10's value.", "zero_point_term_to_add_eV": {"r²SCAN+rVV10": -0.02}}, {"quantity": "reaction energy", "definition": "The energy of the products apart less that of the reactants apart. It's negative where the step releases energy. The surface after was relaxed from this path's end, and may not be in its lowest form.", "eV": {"r²SCAN+rVV10": -4.12, "HSE06-D3(BJ)": -4.06, "rev-vdW-DF2": -4.39, "RPBE": -4.93}, "agreement": "The slab's 3 methods with dispersion agree on the sign, and span 0.33 eV, or 8% of r²SCAN+rVV10's value. RPBE, without dispersion, has the same sign as r²SCAN+rVV10.", "zero_point_term_to_add_eV": {"r²SCAN+rVV10": 0.05}}, {"quantity": "reaction energy before anything leaves", "definition": "The energy of the path's end less that of the reactants apart.", "eV": {"r²SCAN+rVV10": -4.7, "HSE06-D3(BJ)": -4.55, "rev-vdW-DF2": -4.8, "RPBE": -4.72}, "agreement": "The slab's 3 methods with dispersion agree on the sign, and span 0.25 eV, or 5% of r²SCAN+rVV10's value. RPBE, without dispersion, has the same sign as r²SCAN+rVV10.", "zero_point_term_to_add_eV": {"r²SCAN+rVV10": 0.07}}, {"quantity": "desorption energy of what leaves", "definition": "The energy of the products apart less that of the path's end. It includes the surface's relaxation afterwards, and no barrier to it was searched for.", "eV": {"r²SCAN+rVV10": 0.58, "HSE06-D3(BJ)": 0.49, "rev-vdW-DF2": 0.42, "RPBE": -0.21}, "agreement": "The slab's 3 methods with dispersion agree on the sign, and span 0.16 eV, or 28% of r²SCAN+rVV10's value. RPBE, without dispersion, has the opposite sign to r²SCAN+rVV10.", "zero_point_term_to_add_eV": {"r²SCAN+rVV10": -0.02}}], "notes": ["A separate search over sites and conformers found no product of this equation alone that lies more than 0.05 eV below this path's."], "states": {"about": "All of these are r²SCAN+rVV10's, unless a key names another method. An atom's number is its place in the cell, and a bonded neighbour is any atom within about 1.3 times the sum of the covalent radii, which at a saddle can be a mere contact. Energies count from the surface before the step, with any arriving gas far away. Bader's charges are left out where their basins were doubtful, and on a slab with covalent bonds between like atoms, where their signs can mislead. Löwdin's are on another scale, and are too positive by the electrons that their orbitals miss, as their mean shows. Atoms' moments are Hirshfeld's. A slab's gap and edges are those of the whole thin slab at its k-points, surface states and underside included, so they aren't the material's own. Those points omit Γ, so they can overstate even the slab's gap, and serve only to compare states. Where a molecule has no bound empty level, its LUMO is a state of its box. The dipole is the whole cell's, and is positive where its positive end is on top.", "in_order": [{"state": "the surface before the step", "is": "a minimum", "lengths_Å": {"Si49–Si42": 2.34}, "bonded_neighbours_Å": {"Si42": "Si49 2.34, Si34 2.36, Si37 2.38, Ge50 2.40", "Si49": "F83 1.56, F81 1.59, F73 1.60, Si42 2.34"}, "loewdin_charges_e": {"Si42": -0.07, "Si49": 1.72, "mean of all atoms": 0.04}, "gap_eV": {"r²SCAN+rVV10": 1.65, "HSE06-D3(BJ)": 2.07}, "band_edges_from_the_vacuum_eV": {"r²SCAN+rVV10": {"highest_filled": -7.17, "lowest_empty": -5.52}, "HSE06-D3(BJ)": {"highest_filled": -7.53, "lowest_empty": -5.46}}, "dipole_e_Å": -1.48}, {"state": "the arriving gas", "is": "an atom of F", "bonded_neighbours_Å": {"F85": "none"}, "loewdin_charges_e": {"F85": 0.0, "mean of all atoms": 0.0}, "moments_muB": {"molecule": 1.0, "F85": 1.0}}, {"state": "the path's start", "is": "no minimum, but the point from which DFT's free relaxation began, as the potential's search placed it", "energy_eV": -0.15, "lengths_Å": {"Si49–F85": 3.58, "Si49–Si42": 2.35}}, {"state": "the path's end", "is": "a minimum", "energy_eV": -4.7, "lengths_Å": {"Si49–F85": 1.55, "Si49–Si42": 4.4}, "bonded_neighbours_Å": {"Si42": "Si37 2.33, Si34 2.35, Ge50 2.38", "Si49": "F85 1.55, F83 1.56, F81 1.57, F73 1.57", "F85": "Si49 1.55"}, "loewdin_charges_e": {"Si42": 0.11, "Si49": 2.14, "F85": -0.45, "mean of all atoms": 0.04}, "moments_muB": {"cell": 1.0, "Si42": 0.53}, "gap_eV": {"r²SCAN+rVV10": 1.0, "HSE06-D3(BJ)": 1.33}, "dipole_e_Å": -1.35}, {"state": "the surface after the step", "is": "a minimum", "bonded_neighbours_Å": {"Si42": "Si37 2.33, Si34 2.35, Ge50 2.38"}, "loewdin_charges_e": {"Si42": 0.1, "mean of all atoms": 0.04}, "moments_muB": {"cell": 1.0, "Si42": 0.54}, "gap_eV": {"r²SCAN+rVV10": 1.02, "HSE06-D3(BJ)": 1.34}, "band_edges_from_the_vacuum_eV": {"r²SCAN+rVV10": {"highest_filled": -6.88, "lowest_empty": -5.86}, "HSE06-D3(BJ)": {"highest_filled": -7.16, "lowest_empty": -5.81}}, "dipole_e_Å": -1.41}, {"state": "the leaving gas", "is": "a molecule of SiF₄", "lengths_Å": {"Si49–F85": 1.56}, "bonded_neighbours_Å": {"Si49": "F83 1.56, F85 1.56, F81 1.56, F73 1.56", "F85": "Si49 1.56"}, "loewdin_charges_e": {"Si49": 2.19, "F85": -0.47, "mean of all atoms": 0.06}, "homo_lumo_gap_eV": {"r²SCAN+rVV10": 10.51, "HSE06-D3(BJ)": 11.53}}]}, "structures": {"about": "Positions in Å of the reacting groups and the atoms that hold them, with the vacuum along +z. The minima and saddles are r²SCAN+rVV10's. The slab is periodic in its plane, so two bonded atoms may be printed a cell apart.", "the path's start": "Si34 5.58 8.38 12.59; Si37 8.17 5.52 12.50; Si42 6.96 6.99 13.92; Si49 5.63 6.73 15.83; Ge50 8.88 7.86 15.08; F73 4.09 6.38 15.56; F81 5.56 8.25 16.27; F83 6.21 5.88 17.00; F85 4.20 7.00 19.10", "the path's end": "Si34 5.55 8.32 12.61; Si37 8.24 5.54 12.41; Si42 7.00 6.92 13.82; Si49 4.34 6.29 17.26; Ge50 8.80 7.78 15.12; F73 3.11 5.78 16.43; F81 5.13 7.34 16.41; F83 5.27 5.08 17.58; F85 3.87 6.92 18.60"}, "notes_on_the_results": {"doubts": ["The program warned of the electronic state or energy of the path's end (changed spin)."]}, "run_times": ["r²SCAN+rVV10 relaxation, with the learned potential PET-MAD choosing the steps, 11 runs (80 to 84 atoms): 42 to 426 s each on 16 vCPUs (AMD EPYC, Intel Xeon).", "r²SCAN+rVV10 single point, with a search for lower electronic states, 13 runs (80 to 85 atoms): 64 to 1,527 s each on 16 vCPUs (AMD EPYC, Intel Xeon).", "search for the lowest product with the learned potential PET-MAD and D3(BJ), 3 runs (82 to 85 atoms): 66 to 338 s each on 16 vCPUs (AMD EPYC, Intel Xeon).", "r²SCAN+rVV10 relaxation of a molecule in the DFT code, with the learned potential PET-MAD choosing the steps, 4 runs (1 to 5 atoms): 16 to 25 s each on 8 vCPUs (AMD EPYC).", "r²SCAN+rVV10 single point of a molecule in the DFT code, with a search for lower electronic states, 4 runs (1 to 5 atoms): 18 to 35 s each on 8 vCPUs (AMD EPYC).", "relaxations with the learned potential PET-MAD and D3(BJ) (84 atoms): 190 s on 8 vCPUs (AMD EPYC).", "search for the step's paths with the learned potential PET-MAD and D3(BJ) (85 atoms): 321 s on 16 vCPUs (AMD EPYC).", "starts for a second search with the learned potential PET-MAD and D3(BJ) (85 atoms): 111 s on 8 vCPUs (AMD EPYC).", "searches for saddles and their ends with a learned potential, and not DFT (85 atoms): 10 s on one shared H100.", "r²SCAN+rVV10 search for saddles and their ends in the DFT code, with the learned potential PET-MAD choosing the steps (85 atoms): 2,168 s on 16 vCPUs (AMD EPYC).", "first guesses at the step's saddles with the learned potential PET-MAD and D3(BJ) (85 atoms): 118 s on 16 vCPUs (AMD EPYC).", "relaxations with a learned potential, and not DFT (80 atoms): 5 s on one shared H100.", "checks of the proposed structures with the learned potential PET-MAD and D3(BJ) (85 atoms): 34 s on 8 vCPUs (AMD EPYC).", "rev-vdW-DF2 single point of a molecule in the DFT code, with a search for lower electronic states, 2 runs (1 to 5 atoms): 17 s each on 8 vCPUs (AMD EPYC).", "RPBE single point of a molecule in the DFT code, with a search for lower electronic states, 2 runs (1 to 5 atoms): 8 to 10 s each on 8 vCPUs (AMD EPYC).", "HSE06-D3(BJ) single point of a molecule in the DFT code, with a search for lower electronic states, 2 runs (1 to 5 atoms): 10 to 16 s each on 8 vCPUs (AMD EPYC).", "rev-vdW-DF2 single point, with a search for lower electronic states (84 atoms): 55 s on 16 vCPUs (AMD EPYC).", "RPBE single point, with a search for lower electronic states (84 atoms): 59 s on 16 vCPUs (AMD EPYC).", "HSE06-D3(BJ) single point, with a search for lower electronic states (84 atoms): 20 s on one H200.", "rev-vdW-DF2 single points on 2 structures in the DFT code, with a search for lower electronic states (85 atoms): 195 s on 16 vCPUs (AMD EPYC).", "RPBE single points on 2 structures in the DFT code, with a search for lower electronic states (85 atoms): 327 s on 16 vCPUs (AMD EPYC).", "HSE06-D3(BJ) single points on 2 structures in the DFT code, with a search for lower electronic states (85 atoms): 39 s on one H200.", "r²SCAN+rVV10 force constants by finite differences in the DFT code, 3 runs (80 to 85 atoms): 559 to 1,435 s each on 16 vCPUs (AMD EPYC, Intel Xeon).", "r²SCAN+rVV10 force constants by finite differences in the DFT code, 2 runs (1 to 5 atoms): 24 to 86 s each on 8 vCPUs (AMD EPYC)."]}